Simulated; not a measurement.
{"formula": "PdPt2Au9", "space_group": "P4/mmm", "property": "Mössbauer parameters", "of": {"nucleus": "197Au"}, "method": {"name": "r²SCAN", "program": "dft", "known_error": "Those of linear gold(I) were 11 to 38% too small, and those of square-planar gold(III) up to 1.9 mm/s off, most of all where the measured one is near zero."}, "notes": ["Spin–orbit coupling is left out, which can move the gradients at and beside Pt and Au. In our tests it moved some heavy elements' by next to nothing, and Bi's in Bi₂Se₃ by over half."], "structure": {"cell": {"a": 4.072, "c": 12.227}, "sites": [["Pd", "1a", 0, 0, 0], ["Pt", "2g", 0, 0, 0.3336], ["Au", "1c", 0.5, 0.5, 0], ["Au", "2e", 0, 0.5, 0.5], ["Au", "2h", 0.5, 0.5, 0.3326], ["Au", "4i", 0, 0.5, 0.166]], "relaxed_in": "r²SCAN", "starting_structure": "a calculated one from the Alexandria database"}, "values": {"sites": {"Au1": {"isomer_shift_mm_per_s": null, "quadrupole_splitting_mm_per_s": 0.35, "Vzz_1e21_V_per_m2": 3.34, "asymmetry": 0, "Vzz_axis": "along c"}, "Au2": {"isomer_shift_mm_per_s": null, "quadrupole_splitting_mm_per_s": 0.71, "Vzz_1e21_V_per_m2": 6.66, "asymmetry": 0.07, "Vzz_axis": "at right angles to c"}, "Au3": {"isomer_shift_mm_per_s": null, "quadrupole_splitting_mm_per_s": 0.7, "Vzz_1e21_V_per_m2": 6.56, "asymmetry": 0, "Vzz_axis": "along c"}, "Au4": {"isomer_shift_mm_per_s": null, "quadrupole_splitting_mm_per_s": 0.51, "Vzz_1e21_V_per_m2": 4.78, "asymmetry": 0.03, "Vzz_axis": "at right angles to c"}}}, "ground_state": {"method": "r²SCAN", "program": "dft", "energy_above_hull_meV_per_atom": 24, "magnetic_order": "none"}, "notes_on_the_results": {"notes": ["The parameters are for atoms at rest. Velocities are for the γ ray of 77.3 keV. The splitting has the sign of eQVzz, for the ground level's tabulated quadrupole moment Q of +547 mb (Stone, IAEA, INDC(NDS)-0833, 2021). A site's number counts its element's sites in the structure's order.", "At Au1 the isomer shift comes out as −0.41 mm/s.", "At Au2 the isomer shift comes out as −0.79 mm/s.", "At Au3 the isomer shift comes out as −0.77 mm/s.", "At Au4 the isomer shift comes out as −0.59 mm/s.", "By Löwdin's projections in the DFT code, Au2's d orbitals hold 9.74 electrons, and dxy + dx²−y² − (dxz + dyz)/2 − dz² is −0.01, with z along the axis of Vzz; Au3's d orbitals hold 9.74 electrons, and dxy + dx²−y² − (dxz + dyz)/2 − dz² is −0.01, with z along the axis of Vzz; Au4's d orbitals hold 9.75 electrons, and dxy + dx²−y² − (dxz + dyz)/2 − dz² is 0.00, with z along the axis of Vzz. These counts move charge from anions to cations, so they compare only between sites with like neighbours, and to about 0.03 electron. A positive imbalance makes Vzz more positive, but uneven p orbitals, which aren't counted, often outweigh it.", "The isomer shift is against a source in Pt, from the density at the nucleus by a straight line that is fitted to the measured shifts of 12 sites. It misses those by nearly a fifth of their range, so the shift isn't given as a value."]}, "run_times": {"this_property": ["r²SCAN single point with electric field gradients (12 atoms, 968 k-points): 2.4 min on 4 vCPUs (Intel Xeon).", "r²SCAN single point with electric field gradients on a coarser k-mesh as a check (12 atoms, 432 k-points): 43 s on 4 vCPUs (Intel Xeon).", "r²SCAN single point (12 atoms, 432 k-points): 53 s on 4 vCPUs (Intel Xeon).", "Together these used 16 vCPU-minutes."]}}